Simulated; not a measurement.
{"formula": "Nd2Zr2O7", "space_group": "Fd-3m", "property": "sound speeds, the Debye temperature, and rough estimates of the thermal conductivity", "method": {"name": "Christoffel's equation for sound, starting from the crystal as relaxed in r²SCAN", "program": "dft", "run_in": "r²SCAN", "by_quantity": ["Debye temperature, longitudinal speed of sound, transverse speed of sound: r²SCAN, from the elastic constants"], "in_general": "The elastic constants, from strained cells in the ground state's own method, give the speeds and the Debye temperature. Cahill's model gives the conductivity of a glass, and Slack's formula a rough one for the crystal, with no scattering calculated and the anharmonicity guessed from Poisson's ratio. In our test on 51 measured crystals, with r²SCAN's elastic constants, Slack's was typically off by a factor of 2.6, either way. The ground state's own program gives the stresses. Our own scripts fit the elastic constants to them, and apply the published formulas.", "caveats": ["Our PAW files hold the 4f electrons of Nd in the core, as those of a trivalent ion, so its 4f moments and levels are left out unless a method treats that shell by name."]}, "structure": {"origin_choice": 2, "cell": {"a": 10.709}, "sites": [["Nd", "16c", 0, 0, 0], ["Zr", "16d", 0.5, 0.5, 0.5], ["O", "8a", 0.125, 0.125, 0.125], ["O", "48f", 0.4157, 0.125, 0.125]], "relaxed_in": "r²SCAN", "starting_structure": "a measured one from the Crystallography Open Database"}, "values": {"longitudinal_sound_speed_of_a_polycrystal_in_km/s": 6.91, "shear_sound_speed_of_a_polycrystal_in_km/s": 3.87, "Debye_mean_of_the_sound_speeds_in_km/s": 4.31, "highest_sound_speed_in_any_direction_in_km/s": 6.93, "lowest_sound_speed_in_any_direction_in_km/s": 3.83, "acoustic_impedance_of_a_polycrystal_in_MRayl": 43.6, "Debye_temperature_from_the_elastic_constants_in_K": 532, "least_lattice_thermal_conductivity_at_300_K_by_Cahill's_model_in_W/(m_K)": 1.16, "lattice_thermal_conductivity_at_300_K_by_Slack's_formula_in_W/(m_K)": 9.9}, "notes_on_the_results": {"notes": ["Sound, from the elastic constants by the DFT code's r²SCAN: in a polycrystal 6.91 km/s lengthwise and 3.87 in shear, from a bulk modulus of 176 GPa, a shear modulus of 94.3 GPa and a density of 6.30 g/cm³. Its acoustic impedance is 43.6 MRayl.", "The three waves' speeds in km/s are 6.89, 3.89 and 3.89 along a. Over all directions they range from 3.83 to 6.93.", "Debye temperature: 532 K, from a mean speed of 4.31 km/s, which is over the single crystal's directions and weights the slowest waves most.", "Cahill's model gives 1.16 W/(m K) at 300 K for the conductivity that its lattice would have as a glass, which is roughly the least that it could have.", "Slack's formula gives 9.9 W/(m K) at 300 K, for 22 atoms in the primitive cell and a Grüneisen parameter of 1.61, which is only guessed from Poisson's ratio, 0.27. No scattering of phonons was calculated."]}, "run_times": {"this_calculation": ["r²SCAN relaxation in a fixed cell for the elastic constants, 2 runs (22 atoms, 4×4×4 k-mesh, 3 steps): 19 to 20 s each on 4 vCPUs (AMD EPYC 9R45)."]}}